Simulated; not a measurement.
{"material": "Al0.67Sc0.33N with Ga on 33.3% of the cation sites, stress-free", "wanted": "its permittivity, stiffness and piezoelectric constants", "series": ["Wurtzites with 16 Ga on cation sites, in a cell of 48 formula units, stress-free: the host changes", "Al0.67Sc0.33N with n Ga on cation sites, in a cell of 48 formula units, stress-free: the number n changes"], "method": "Plane-wave PAW DFT in our DFT code, at 0 K, in a neutral periodic cell of 48 formula units, Sc16Al16Ga16N48, with a smooth cutoff centred at 570 eV (510 in HSE06). Structures were searched with the learned potential PET-MAD, and relaxed on the forces of r²SCAN+rVV10. The cations are in one fixed quasi-random arrangement. The cell's a and c are relaxed, and it keeps its hexagonal shape. Values in r²SCAN, PBEsol, LDA and HSE06 are each relaxed again in that functional, on its own lattice. Gaps are between the last filled and the first empty level on four k-points that include Γ, after a search for lower electronic states. Optical permittivities and Born charges are by perturbation theory, on k-points that our DFT code refines. The ions' harmonic response, the stiffness and the Berry phases are by finite differences on the k-point (¼, ¼, ¼), and in HSE06 on those four points.", "definitions": "Permittivities are relative and at fixed strain, stiffnesses are at fixed field, and piezoelectric constants are the proper ones. All are those of one domain, with no part from moving walls, hopping defects or a change of phase. Axis 3 is c, from a cation to the anion that it bonds along c, and the tensors are averaged about it. d33f = e33/C33 and e31f = e31 − e33·C13/C33 are a clamped film's, kt² = e33²/(e33² + ε₀·ε33·C33), and the sound speed is the longitudinal one at open circuit. The effective polar frequency is that at which one vibration with all the Born charges' strength would give the ions' part of the permittivity. The shifts are means along axis 3, for a field or a strain along it, and linearity is tested only there. Coordinations are Hoppe's effective ones.", "known_errors": ["Mean errors of r²SCAN+rVV10 against measurements at room temperature, with marks that were set beforehand: undoped wurtzites' stiffness, 5% on 15 values (mark 10%); undoped wurtzites' piezoelectric constants, 17% on 6 values (mark 20%); undoped wurtzites' static permittivity, 8% on 5 values (mark 15%); AlScN's stiffness, 5% on 14 values (mark 10%) and 8% on 6 changes with doping (mark 50%); AlScN's piezoelectric constants e, 10% on 11 values (mark 20%) and 22% on 2 changes with doping (mark 50%); AlScN's piezoelectric constants d, 13% on 7 values (mark 30%); d33 in wurtzite alloys other than AlScN, 57% on 4 values (mark 30%), which misses; their gain in d33, 37% on 6 changes with doping (mark 50%); AlN alloys' coupling, 36% on 7 values (mark 30%) and 65% on 2 changes with doping (mark 50%), which misses; AlN alloys' sound speed, 6% on 5 values (mark 7%) and 20% on 3 changes with doping (mark 50%); AlN alloys' static permittivity, 19% on 8 values (mark 20%); wurtzites' optical permittivity, 12% on 11 values (mark 10%) and 37% on 5 changes with doping (mark 50%), which misses.", "For AlN and its alloys alone, the sizes were off by these amounts: static permittivity −35 to +15% (9 values); constants e −13 to +24% (14 values); constants d −22 to +28% (9 values); coupling −4 to +94% (7 values); stiffness −16 to +14% (19 values); optical permittivity −6 to −3% (3 values).", "Most alloys' measured values are films' or resonators', and laboratories differ by up to about half, so that error may not all be the method's. Strained films, GaN's piezoelectric constants and hosts other than AlN, GaN and ZnO weren't checked against measurements.", "Against denser k-meshes, in three alloys, the semilocal permittivities, stiffnesses and e33 moved by 0.2% at most, and the shears' e by under 2%.", "In 8 polar cells VASP, along our DFT code's patterns of shifts, differed on average by 12.6% in the ions' part of ε33, 1.2% in e33 and 0.3% in C33.", "In 12 nitride alloys, the standard deviation between two or three quasi-random arrangements was 0 to 8% in e33, 1 to 12% in d33f and 0 to 5% in ε33."], "phases": {"wurtzite": {"static_permittivity_33": {"r²SCAN+rVV10": 12.94, "r²SCAN": 12.94, "PBEsol": 13.71, "LDA": 13.46, "HSE06": 12.62}, "static_permittivity_11": {"r²SCAN+rVV10": 10.03, "r²SCAN": 10.08, "PBEsol": 10.61, "LDA": 10.37, "HSE06": 9.75}, "optical_permittivity_33": {"r²SCAN+rVV10": 5.54, "r²SCAN": 5.52, "PBEsol": 6.05, "LDA": 5.98, "HSE06": 5.22}, "optical_permittivity_11": {"r²SCAN+rVV10": 5.35, "r²SCAN": 5.33, "PBEsol": 5.8, "LDA": 5.74, "HSE06": 5.04}, "e33_C_per_m2": {"r²SCAN+rVV10": 2.1, "r²SCAN": 1.98, "PBEsol": 2.12, "LDA": 2.26, "HSE06": 2.03}, "e31_C_per_m2": {"r²SCAN+rVV10": -0.65, "r²SCAN": -0.61, "PBEsol": -0.65, "LDA": -0.69, "HSE06": -0.62}, "e15_C_per_m2": {"r²SCAN+rVV10": -0.26, "r²SCAN": -0.24, "PBEsol": -0.27, "LDA": -0.28, "HSE06": -0.25}, "d33_pm_per_V": {"r²SCAN+rVV10": 16.6, "r²SCAN": 15.0, "PBEsol": 18.7, "LDA": 20.1, "HSE06": 15.4}, "d31_pm_per_V": {"r²SCAN+rVV10": -6.3, "r²SCAN": -5.7, "PBEsol": -7.0, "LDA": -7.6, "HSE06": -5.8}, "d15_pm_per_V": {"r²SCAN+rVV10": -2.9, "r²SCAN": -2.7, "PBEsol": -3.2, "LDA": -3.3, "HSE06": -2.7}, "d33f_pm_per_V": {"r²SCAN+rVV10": 9.35, "r²SCAN": 8.71, "PBEsol": 10.17, "LDA": 10.58, "HSE06": 8.93}, "e31f_C_per_m2": {"r²SCAN+rVV10": -1.86, "r²SCAN": -1.71, "PBEsol": -1.93, "LDA": -2.12, "HSE06": -1.76}, "thickness_coupling_kt2_percent": {"r²SCAN+rVV10": 14.6, "r²SCAN": 13.1, "PBEsol": 15.1, "LDA": 16.7, "HSE06": 14.0}, "C33_GPa": {"r²SCAN+rVV10": 224, "r²SCAN": 228, "PBEsol": 208, "LDA": 214, "HSE06": 228}, "C11_GPa": {"r²SCAN+rVV10": 300, "r²SCAN": 298, "PBEsol": 284, "LDA": 299, "HSE06": 303}, "C12_GPa": {"r²SCAN+rVV10": 147, "r²SCAN": 143, "PBEsol": 142, "LDA": 153, "HSE06": 144}, "C13_GPa": {"r²SCAN+rVV10": 130, "r²SCAN": 126, "PBEsol": 126, "LDA": 135, "HSE06": 128}, "C44_GPa": {"r²SCAN+rVV10": 89, "r²SCAN": 89, "PBEsol": 83, "LDA": 86, "HSE06": 91}, "sound_speed_along_c_km_per_s": {"r²SCAN+rVV10": 7.83, "r²SCAN": 7.84, "PBEsol": 7.57, "LDA": 7.64, "HSE06": 7.88}, "gap_eV": {"r²SCAN+rVV10": 3.54, "r²SCAN": 3.56, "PBEsol": 3.04, "LDA": 3.2, "HSE06": 4.33}, "lattice_constants_A": {"r²SCAN+rVV10": [3.278, 5.102], "r²SCAN": [3.282, 5.12], "PBEsol": [3.28, 5.099], "LDA": [3.254, 5.047], "HSE06": [3.28, 5.11]}, "what_explains_them_in_r²SCAN+rVV10": {"c_over_a": 1.556, "mean_u": 0.3899, "least_and_most_buckling_of_a_column_A": [0.4, 0.67], "volume_per_cation_site_A3": 23.74, "density_g_per_cm3": 4.282, "by_element": {"Al": {"coordination": 4.0, "bond_A": 1.905, "bader_charge_e": 2.49, "born_charge_11_33_e": [2.66, 2.73], "shift_against_N_pm_per_MV_per_cm": 0.25, "shift_against_N_pm_per_percent_of_strain": 0.92}, "Ga": {"coordination": 4.0, "bond_A": 1.961, "bader_charge_e": 1.64, "born_charge_11_33_e": [2.67, 2.82], "shift_against_N_pm_per_MV_per_cm": 0.29, "shift_against_N_pm_per_percent_of_strain": 0.9}, "Sc": {"coordination": 4.0, "bond_A": 2.075, "bader_charge_e": 1.89, "born_charge_11_33_e": [3.02, 3.26], "shift_against_N_pm_per_MV_per_cm": 0.43, "shift_against_N_pm_per_percent_of_strain": 2.33}, "N": {"coordination": 3.8, "bond_A": 1.967, "bader_charge_e": -2.01, "born_charge_11_33_e": [-2.79, -2.94]}}, "largest_shear_stress_that_the_held_shape_leaves_GPa": 0.4, "effective_polar_frequency_11_33_per_cm": [575, 482], "ions'_part_of_the_permittivity_33": {"linear": 7.4, "between fields of ±1 MV/cm": 7.39}, "with_the_ions_clamped": {"e33_C_per_m2": -0.7, "C33_GPa": 364}, "ions'_part_of_e33_C_per_m2": {"linear": 2.8, "between strains of ±0.5%": 2.8}}}}, "changes": {"from": "AlN with Sc on 33.3% of the cation sites, stress-free", "the wurtzite phase's static permittivity along c": {"r²SCAN+rVV10": 0.01, "r²SCAN": 0.05, "PBEsol": -0.2, "LDA": -0.3, "HSE06": -0.16, "methods_agree_on_the_sign": "too close to tell"}, "the wurtzite phase's e33, in C/m²": {"r²SCAN+rVV10": -0.42, "r²SCAN": -0.43, "PBEsol": -0.57, "LDA": -0.59, "HSE06": -0.5, "methods_agree_on_the_sign": "yes"}, "the wurtzite phase's d33 with its plane clamped, in pm/V": {"r²SCAN+rVV10": -2.71, "r²SCAN": -2.61, "PBEsol": -4.35, "LDA": -4.71, "HSE06": -3.24, "methods_agree_on_the_sign": "yes"}, "the wurtzite phase's thickness coupling kt², in %": {"r²SCAN+rVV10": -6.4, "r²SCAN": -6.2, "PBEsol": -8.9, "LDA": -9.7, "HSE06": -7.4, "methods_agree_on_the_sign": "yes"}, "the wurtzite phase's C33, in GPa": {"r²SCAN+rVV10": 15, "r²SCAN": 15, "PBEsol": 23, "LDA": 27, "HSE06": 20, "methods_agree_on_the_sign": "yes"}}, "r²SCAN+rVV10_structure_of_the_wurtzite_phase": {"cell_A": [[9.835, 0.0, 0.0], [0.0, 11.357, 0.0], [0.0, 0.0, 10.203]], "fractional_positions": {"Al": "0.0001 0.0078 0.9989; 0.9987 0.1593 0.2514; 0.9954 0.0054 0.5040; 0.9957 0.1674 0.7519; 0.1577 0.9250 0.2558; 0.9920 0.4961 0.5078; 0.1605 0.9219 0.7499; 0.3329 0.1678 0.2600; 0.5051 0.4084 0.2581; 0.3397 0.4974 0.0087; 0.5002 0.7474 0.9983; 0.5106 0.7492 0.5046; 0.5025 0.9117 0.7470; 0.6681 0.1623 0.2562; 0.6750 0.5017 0.5033; 0.8398 0.9229 0.7486", "Ga": "0.1662 0.2438 0.0028; 0.1544 0.2526 0.5009; 0.1645 0.4133 0.7546; 0.9953 0.6709 0.2567; 0.9969 0.6695 0.7452; 0.5088 0.2496 0.4995; 0.5071 0.9198 0.2560; 0.8341 0.2452 0.0031; 0.6725 0.9978 0.5055; 0.8332 0.2486 0.5022; 0.6735 0.1632 0.7500; 0.8314 0.4132 0.7507; 0.6604 0.4987 0.0017; 0.8376 0.9226 0.2545; 0.8293 0.7512 0.5052; 0.6709 0.6692 0.7517", "Sc": "0.1621 0.4108 0.2408; 0.9983 0.4971 0.9857; 0.1614 0.7561 0.0002; 0.1594 0.7541 0.4932; 0.3329 0.9972 0.0040; 0.5003 0.2537 0.0035; 0.3354 0.9980 0.4859; 0.3297 0.1634 0.7381; 0.5052 0.4182 0.7430; 0.3378 0.6713 0.2415; 0.3322 0.4967 0.4888; 0.3336 0.6689 0.7501; 0.6685 0.9980 0.9936; 0.8318 0.4116 0.2490; 0.8329 0.7560 0.9913; 0.6687 0.6679 0.2472", "N": "0.0019 0.0034 0.1872; 0.1648 0.2312 0.1956; 0.9948 0.1628 0.4384; 0.1462 0.4162 0.4434; 0.9995 0.0065 0.6904; 0.1483 0.2521 0.6924; 0.9997 0.1678 0.9390; 0.1828 0.4109 0.9524; 0.9960 0.5113 0.1869; 0.1578 0.7632 0.2091; 0.9856 0.6556 0.4494; 0.1479 0.9284 0.4391; 0.9987 0.4996 0.6986; 0.1577 0.7607 0.7003; 0.9991 0.6673 0.9337; 0.1546 0.9289 0.9361; 0.3309 0.0025 0.2185; 0.5013 0.2443 0.2105; 0.3311 0.1808 0.4485; 0.5191 0.4151 0.4460; 0.3334 0.9838 0.6940; 0.5120 0.2429 0.6910; 0.3296 0.1669 0.9412; 0.4951 0.4255 0.9443; 0.3469 0.4891 0.2004; 0.5048 0.7639 0.1818; 0.3468 0.6762 0.4487; 0.5170 0.9072 0.4461; 0.3229 0.4959 0.6903; 0.5118 0.7537 0.6892; 0.3390 0.6599 0.9626; 0.4985 0.9017 0.9319; 0.6689 0.0045 0.1994; 0.8342 0.2335 0.1954; 0.6701 0.1623 0.4425; 0.8327 0.4167 0.4537; 0.6695 0.9950 0.6999; 0.8369 0.2469 0.6938; 0.6721 0.1700 0.9395; 0.8192 0.4087 0.9438; 0.6550 0.4914 0.1928; 0.8408 0.7604 0.1948; 0.6666 0.6636 0.4512; 0.8394 0.9187 0.4483; 0.6803 0.5079 0.6879; 0.8339 0.7593 0.6994; 0.6564 0.6629 0.9454; 0.8485 0.9289 0.9323"}}, "run_times": ["one phase's search with PET-MAD, and its r²SCAN+rVV10 relaxations in our DFT code, 2 runs (96 atoms): 97 to 158 s each on 8 vCPUs (AMD EPYC).", "r²SCAN+rVV10 relaxations and responses to fields and strains, for 1 phase, in our DFT code (96 atoms): 1,110 s on 16 vCPUs (Intel Xeon).", "the phases relaxed again in r²SCAN, in our DFT code, with steps from PET-MAD (96 atoms): 47 s on 8 vCPUs (AMD EPYC).", "r²SCAN relaxations and responses to fields and strains, for 1 phase, in our DFT code (96 atoms): 672 s on 16 vCPUs (AMD EPYC).", "the phases relaxed again in PBEsol, in our DFT code, with steps from PET-MAD (96 atoms): 38 s on 8 vCPUs (AMD EPYC).", "PBEsol relaxations and responses to fields and strains, for 1 phase, in our DFT code (96 atoms): 525 s on 16 vCPUs (AMD EPYC).", "the phases relaxed again in LDA, in our DFT code, with steps from PET-MAD (96 atoms): 51 s on 8 vCPUs (AMD EPYC).", "LDA relaxations and responses to fields and strains, for 1 phase, in our DFT code (96 atoms): 435 s on 16 vCPUs (AMD EPYC).", "HSE06 relaxations and responses to fields and strains, for 1 phase, in our DFT code (96 atoms): 171 s on one H200."]}